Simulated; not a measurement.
{"formula": "Li3PaSe4", "space_group": "P2/c", "property": "elastic stiffness", "method": {"name": "r²SCAN, from the stresses under strains of about 1% with the atoms relaxed, at 0 K", "program": "dft", "known_error": "In our tests of r²SCAN on semiconductors and insulators without moments, the bulk modulus was typically 6% from the measured one (167 crystals), and the shear modulus 4%, mostly too high (57), but no tested crystal had Pa."}, "notes": ["The constants are the independent ones, in Voigt's notation, with x along a and y in the plane of a and b.", "The first three moduli are a polycrystal's, as Hill's means of Reuss's and Voigt's bounds, and they give the sound speeds and the Debye temperature. The hydrostatic bulk modulus is a single crystal's, in the limit of zero pressure. The minimum conductivity is Cahill's estimate of what vibrations alone would carry in the same solid fully disordered, at high temperature, and isn't the crystal's.", "An elastically stable crystal can still have unstable vibrations.", "The values leave out spin–orbit coupling.", "The remaining notes are on the crystal's structure and ground state.", "Few compounds of Pa have been made, so a missing competing phase is likelier than usual.", "The gap in r²SCAN is typically 20 to 30% too narrow, by our tests.", "With spin–orbit coupling a gap in r²SCAN is usually too narrow, so it needn't be nearer the real one than the gap without."], "values": {"bulk_modulus_GPa": 34.7, "shear_modulus_GPa": 18.3, "young_modulus_GPa": 46.7, "poisson_ratio": 0.28, "elastically_stable": true, "elastic_constants_GPa": {"C11": 56.7, "C12": 21.4, "C13": 22.1, "C22": 57.7, "C23": 20.6, "C33": 70.8, "C44": 18.2, "C55": 17.8, "C66": 17.1, "C15": 3.3, "C25": -3.6, "C35": -2.0, "C46": -3.2}, "density_g_per_cm3": 5.3, "hydrostatic_bulk_modulus_GPa": 34.5, "bulk_modulus_bounds_GPa": [34.5, 34.8], "shear_modulus_bounds_GPa": [17.9, 18.7], "universal_anisotropy_index": 0.23, "bulk_over_shear_modulus": 1.89, "young_moduli_along_x_y_z_GPa": [44.2, 46.2, 58.9], "linear_compressibilities_along_x_y_z_per_TPa": [10.5, 10.7, 7.75], "longitudinal_sound_speed_km_per_s": 3.34, "transverse_sound_speed_km_per_s": 1.86, "mean_sound_speed_km_per_s": 2.07, "debye_temperature_K": 219, "minimum_lattice_thermal_conductivity_W_per_m_K": 0.5}, "structure": {"cell": {"a": 6.823, "b": 7.975, "c": 6.961, "beta": 110.09}, "sites": [["Li", "2e", 0, 0.1043, 0.25], ["Li", "2e", 0, 0.6425, 0.25], ["Li", "2f", 0.5, 0.8845, 0.25], ["Pa", "2f", 0.5, 0.3545, 0.25], ["Se", "4g", 0.2454, 0.1246, 0.0071], ["Se", "4g", 0.2581, 0.3856, 0.4997]], "relaxed_in": "r²SCAN", "starting_structure": "a calculated one from the Alexandria database"}, "ground_state": {"method": "r²SCAN", "program": "dft", "energy_above_hull_meV_per_atom": 0, "magnetic_order": "none"}, "run_times": {"this_property": ["r²SCAN relaxation in a fixed cell for the elastic constants, 9 runs (16 atoms, 60 k-points): from 15 s to 47 s (both of those: 5 steps) on 16 vCPUs, summing to 4.7 min."]}}